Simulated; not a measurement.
{"formula": "Ba4CaZr5O15", "space_group": "P4/m", "property": "orbital make-up of the electronic states", "method": {"name": "r²SCAN, with Löwdin's projections of the states", "program": "our DFT code", "known_error": "In our tests on 61 crystals, our DFT code and VASP agreed within 0.05 eV on a centre and 1 point on a share nine times in ten, but another choice of orbitals often changes a share by 10 to 60% of itself, and typically moves a centre by 0.1 eV, or by 0.3 for an early metal's d and 0.7 for a metal's p."}, "notes": ["Our DFT code projects the states on free atoms' orbitals, made orthogonal by Löwdin's method, and our own script averages over energy, so counts and shares are approximate.", "A shell's centre is the mean energy of the middle 80% of its filled states, over all its element's atoms, and its marks are the means around their 10% and 90% points. Its count includes its share of the bonds, so a formally empty shell has one too.", "What a shell has below the lowest energy that is counted, as in the 2s bands of N, O and F, is left out, so its count can be short.", "Energies are from the valence-band top, and states are counted down to −12 eV, or −17 for Ba 5p. A shell may have gaps between its marks, so its centre is a mean and needn't be a level. Weight in a distant band can pull a mark far out, and the centre too.", "The shares of the highest filled and the lowest empty state are means over any states that are degenerate with them. Those within 0.3 eV can differ, since a flatter band nearby can outweigh that state.", "The rest of the states lies in shells that aren't named, such as most elements' outer s, or in no orbital, as between the atoms. Most metals' empty p shells aren't projected on, so their neighbours' counts and shares take in part of that weight.", "The empty d shells of Ba and Ca are projected on for the shares, and not for the counts.", "The d shells of Ba and Ca are wide enough to take in part of the neighbours' states, so their weight in the filled states can be too high.", "These states are calculated without spin–orbit coupling, which would split Ba 5p.", "The remaining notes are on the crystal's structure and ground state.", "The gap in r²SCAN is typically 20 to 30% too narrow, by our tests."], "caution": "The crystal's structure or ground state is in some doubt; see the notes after the results.", "values": {"filled_shells": {"Ba 5p": {"electrons_per_atom": 5.9, "centre_eV": -10.69, "lower_mark_eV": -10.9, "upper_mark_eV": -9.9}, "Zr 4d": {"electrons_per_atom": 1.8, "centre_eV": -2.8, "lower_mark_eV": -3.9, "upper_mark_eV": -1.6}, "O 2p": {"electrons_per_atom": 5.1, "centre_eV": -1.71, "lower_mark_eV": -3.3, "upper_mark_eV": -0.5}}, "shares_within_0.3_eV_of_the_valence_band_top_percent": {"O 2p": 97, "Ba 5d": 1, "the rest": 1}, "shares_within_0.3_eV_of_the_conduction_band_bottom_percent": {"Zr 4d": 85, "Ba 5d": 10, "Ca 3d": 3, "O 2p": 2, "the rest": 1}, "shares_of_the_highest_filled_state_percent": {"O 2p": 99, "the rest": 1}, "shares_of_the_lowest_empty_state_percent": {"Zr 4d": 85, "Ba 5d": 12, "Ca 3d": 3}}, "structure": {"cell": {"a": 9.359, "c": 4.188}, "sites": [["Ba", "4j", 0.1992, 0.3987, 0], ["Ca", "1a", 0, 0, 0], ["Zr", "1d", 0.5, 0.5, 0.5], ["Zr", "4k", 0.0988, 0.7034, 0.5], ["O", "1c", 0.5, 0.5, 0], ["O", "2f", 0, 0.5, 0.5], ["O", "4j", 0.0969, 0.7086, 0], ["O", "4k", 0.0977, 0.1955, 0.5], ["O", "4k", 0.3007, 0.6035, 0.5]], "relaxed_in": "r²SCAN", "starting_structure": "a calculated one from the Materials Project"}, "ground_state": {"method": "r²SCAN", "program": "our DFT code", "energy_above_hull_meV_per_atom": 40, "magnetic_order": "none"}, "notes_on_the_results": {"notes": ["The highest energy at which Ba 5p holds most of the states is −10.50 eV, and the next band begins 6.60 eV above that.", "The remaining notes are on the crystal's structure and ground state.", "Another structure of this formula, one from the Materials Project in space group I-42m, lies 11 meV per atom below the crystal."]}, "run_times": {"this_property": ["Our DFT code, r²SCAN single point with density of states, 2 runs (25 atoms, 54 k-points, 468-point k-mesh for the density of states): 26 to 31 s each on 16 vCPUs (AMD EPYC).", "Of these, the runs added for the analysis of the shells (methods run: r²SCAN) used 6.9 vCPU-minutes.", "Of these, the runs added for the analysis of the band edges (methods run: r²SCAN) used 8.3 vCPU-minutes.", "A calculation may also rest on runs that weren't added for it."]}}